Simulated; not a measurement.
{"formula": "Sc3Ge2", "space_group": "P4/mbm", "property": "orbital make-up of the electronic states", "method": {"name": "r²SCAN, with Löwdin's projections of the states", "program": "our DFT code", "known_error": "In our tests on 61 crystals, our DFT code and VASP agreed within 0.05 eV on a centre and 1 point on a share nine times in ten, but another choice of orbitals often changes a share by 10 to 60% of itself, and typically moves a centre by 0.1 eV, or by 0.3 for an early metal's d and 0.7 for a metal's p."}, "notes": ["Our DFT code projects the states on free atoms' orbitals, made orthogonal by Löwdin's method, and our own script averages over energy, so counts and shares are approximate.", "A shell's centre is the mean energy of the middle 80% of its filled states, over all its element's atoms, and its marks are the means around their 10% and 90% points. Its count includes its share of the bonds, so a formally empty shell has one too.", "Energies are from the Fermi level, and states are counted down to −17 eV. A shell may have gaps between its marks, so its centre is a mean and needn't be a level. Weight in a distant band can pull a mark far out, and the centre too.", "Densities of states are of both spins, and are converged to about 5%, except beside narrow peaks and in dips. Those at the Fermi level are averaged over about 0.1 eV, so beside a steep edge they take in its tail.", "The rest of the states lies in shells that aren't named, such as most elements' outer s, or in no orbital, as between the atoms. Most metals' empty p shells aren't projected on, so their neighbours' counts and shares take in part of that weight.", "The d shell of Sc is wide enough to take in part of the neighbours' states, so its weight in the filled states and at the Fermi level can be too high."], "values": {"filled_shells": {"Sc 3d": {"electrons_per_atom": 1.8, "centre_eV": -1.55, "lower_mark_eV": -5.3, "upper_mark_eV": -0.2}, "Ge 4s": {"electrons_per_atom": 1.4, "centre_eV": -8.75, "lower_mark_eV": -10.3, "upper_mark_eV": -5.9}, "Ge 4p": {"electrons_per_atom": 3.3, "centre_eV": -2.64, "lower_mark_eV": -5.1, "upper_mark_eV": -1.0}}, "states_at_the_fermi_level_per_eV_per_atom": 0.89, "mean_states_per_eV_per_atom_in_ranges_from_the_fermi_level": {"−1.5 to 0 eV": 0.62, "−0.3 to 0 eV": 0.73, "0 to 0.3 eV": 0.84, "0 to 1.5 eV": 0.67}, "shares_at_the_fermi_level_percent": {"Sc 3d": 76, "Ge 4p": 15, "Ge 4s": 1, "the rest": 8}, "states_at_the_fermi_level_per_eV_per_atom_of_its_element": {"Sc 3d": 1.12, "Ge 4s": 0.032, "Ge 4p": 0.33}}, "structure": {"cell": {"a": 7.094, "c": 3.977}, "sites": [["Sc", "2a", 0, 0, 0], ["Sc", "4h", 0.1717, 0.6717, 0.5], ["Ge", "4g", 0.3705, 0.8705, 0]], "relaxed_in": "r²SCAN", "starting_structure": "a calculated one from the Alexandria database"}, "ground_state": {"method": "r²SCAN", "program": "our DFT code", "energy_above_hull_meV_per_atom": 84, "magnetic_order": "none"}, "notes_on_the_results": {"notes": ["Within 1.5 eV of the Fermi level the density of states, per eV and atom and averaged over about 0.1 eV, is highest (1.12) at −0.60 eV. It stays above half of that from −0.78 to −0.38 eV. Within 1.5 eV of the Fermi level it is lowest (0.16) at −0.90 eV."]}, "run_times": {"this_property": ["Our DFT code, r²SCAN single point with density of states (10 atoms, 225 k-points, 1,700-point k-mesh for the density of states): 16 s on 16 vCPUs (AMD EPYC)."]}}